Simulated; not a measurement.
{"series": "insertion in a surface bond, as the crystal changes (reaction: SiH₂(g) + Cl* → SiH₂Cl*; face: (110); cover of the other sites: Cl)", "what_changes": "the crystal", "about": "These values are gathered from the members' own records, and the series may have further members that aren't given here. A pair of members is compared in the methods that have both. The methods disagree on it if two put it in opposite orders, each by more than any stated margin, and it's otherwise too close to tell if one is within that margin. Signs are counted likewise. A percentage is null where the mean size is within the margin. Agreement between methods doesn't show that they're right.", "quantities": [{"quantity": "the adsorption energy, in eV", "methods_and_checks": [{"for": ["Ge, at a surface Ge atom"], "about": "Plane-wave PAW DFT on slabs in the DFT code, with no zero-point terms. A learned potential proposed the structures, r²SCAN+rVV10 converged them, and any other method is a single point on those. This sort of step hasn't been checked against measurements. Where 17 of our saddles' energies from the gas were set against experiments, mostly for small molecules on silicon and metals, r²SCAN+rVV10 was off by 0.38 eV on average (70% of their mean size), and too low in 16. On the same structures the error was 0.30 eV (55%) in rev-vdW-DF2, 0.28 eV (51%) in RPBE. RPBE has no dispersion term, so can put a state that dispersion binds, as it does a large adsorbed molecule, far too high. The methods' agreement is therefore also counted without it."}, {"for": ["Si, at a surface Si atom"], "about": "Plane-wave PAW DFT on slabs in the DFT code, with no zero-point terms. A learned potential proposed the structures, r²SCAN+rVV10 converged them, and any other method is a single point on those. This sort of step hasn't been checked against measurements. Where 17 of our saddles' energies from the gas were set against experiments, mostly for small molecules on silicon and metals, r²SCAN+rVV10 was off by 0.38 eV on average (70% of their mean size), and too low in 16. On the same structures the error was 0.30 eV (55%) in rev-vdW-DF2, 0.28 eV (51%) in RPBE. RPBE has no dispersion term, so can put a state that dispersion binds, as it does a large adsorbed molecule, far too high. The methods' agreement is therefore also counted without it. A value “on a cluster” is a hybrid's on the slab, corrected to the named method on a cluster that is cut from it, and so isn't independent of that hybrid's."}], "members": [{"member": "Ge, at a surface Ge atom", "note": "Its own record lists a doubt.", "r²SCAN+rVV10": -0.53, "HSE06-D3(BJ)": -0.51, "rev-vdW-DF2": -0.61, "RPBE": -0.07}, {"member": "Si, at a surface Si atom", "note": "Its own record lists a doubt.", "r²SCAN+rVV10": -0.47, "CCSD(T) on a cluster": -0.35, "HSE06-D3(BJ)": -0.52, "rev-vdW-DF2": -0.49, "RPBE": -0.01, "ωB97M-V on a cluster": -0.41}], "agreement": {"margin": 0.03, "all methods but RPBE and CCSD(T) on a cluster and ωB97M-V on a cluster": {"on_each_member's_sign": {"agree": 2, "disagree": 0}, "on_each_pair's_order": {"agree": 0, "disagree": 0, "too_close_to_tell": 1}}, "all methods": {"on_each_member's_sign": {"agree": 1, "disagree": 0, "too_close_to_tell": 1}, "on_each_pair's_order": {"agree": 0, "disagree": 0, "too_close_to_tell": 1}}, "HSE06-D3(BJ) against r²SCAN+rVV10": {"on_each_member's_sign": {"agree": 2, "disagree": 0}, "on_each_pair's_order": {"agree": 0, "disagree": 0, "too_close_to_tell": 1}, "mean_difference": -0.015, "mean_absolute_difference_as_percent_of_the_mean_size": 7.0, "mean_absolute_difference_in_changes_between_members_as_percent_of_their_mean_size": 116.7}, "rev-vdW-DF2 against r²SCAN+rVV10": {"on_each_member's_sign": {"agree": 2, "disagree": 0}, "on_each_pair's_order": {"agree": 1, "disagree": 0}, "mean_difference": -0.05, "mean_absolute_difference_as_percent_of_the_mean_size": 10.0, "mean_absolute_difference_in_changes_between_members_as_percent_of_their_mean_size": 100.0}, "RPBE against r²SCAN+rVV10": {"on_each_member's_sign": {"agree": 1, "disagree": 0, "too_close_to_tell": 1}, "on_each_pair's_order": {"agree": 1, "disagree": 0}, "mean_difference": 0.46, "mean_absolute_difference_as_percent_of_the_mean_size": 92.0, "mean_absolute_difference_in_changes_between_members_as_percent_of_their_mean_size": 0.0}}}, {"quantity": "the reaction energy, in eV", "methods_and_checks": [{"for": ["Ge, at a surface Ge atom"], "about": "Plane-wave PAW DFT on slabs in the DFT code, with no zero-point terms. A learned potential proposed the structures, r²SCAN+rVV10 converged them, and any other method is a single point on those. This sort of step hasn't been checked against measurements. Where 17 of our saddles' energies from the gas were set against experiments, mostly for small molecules on silicon and metals, r²SCAN+rVV10 was off by 0.38 eV on average (70% of their mean size), and too low in 16. On the same structures the error was 0.30 eV (55%) in rev-vdW-DF2, 0.28 eV (51%) in RPBE. RPBE has no dispersion term, so can put a state that dispersion binds, as it does a large adsorbed molecule, far too high. The methods' agreement is therefore also counted without it."}, {"for": ["Si, at a surface Si atom"], "about": "Plane-wave PAW DFT on slabs in the DFT code, with no zero-point terms. A learned potential proposed the structures, r²SCAN+rVV10 converged them, and any other method is a single point on those. This sort of step hasn't been checked against measurements. Where 17 of our saddles' energies from the gas were set against experiments, mostly for small molecules on silicon and metals, r²SCAN+rVV10 was off by 0.38 eV on average (70% of their mean size), and too low in 16. On the same structures the error was 0.30 eV (55%) in rev-vdW-DF2, 0.28 eV (51%) in RPBE. RPBE has no dispersion term, so can put a state that dispersion binds, as it does a large adsorbed molecule, far too high. The methods' agreement is therefore also counted without it. A value “on a cluster” is a hybrid's on the slab, corrected to the named method on a cluster that is cut from it, and so isn't independent of that hybrid's."}], "members": [{"member": "Ge, at a surface Ge atom", "note": "Its own record lists a doubt.", "r²SCAN+rVV10": -3.46, "HSE06-D3(BJ)": -3.39, "rev-vdW-DF2": -3.32, "RPBE": -2.76, "ωB97M-V": -3.22}, {"member": "Si, at a surface Si atom", "note": "Its own record lists a doubt.", "r²SCAN+rVV10": -2.75, "CCSD(T) on a cluster": -2.47, "HSE06-D3(BJ)": -2.72, "rev-vdW-DF2": -2.55, "RPBE": -2.06, "ωB97M-V on a cluster": -2.4}], "agreement": {"margin": 0.03, "all methods but RPBE and CCSD(T) on a cluster and ωB97M-V on a cluster": {"on_each_member's_sign": {"agree": 2, "disagree": 0}, "on_each_pair's_order": {"agree": 1, "disagree": 0}}, "all methods": {"on_each_member's_sign": {"agree": 2, "disagree": 0}, "on_each_pair's_order": {"agree": 1, "disagree": 0}}, "HSE06-D3(BJ) against r²SCAN+rVV10": {"on_each_member's_sign": {"agree": 2, "disagree": 0}, "on_each_pair's_order": {"agree": 1, "disagree": 0}, "mean_difference": 0.05, "mean_absolute_difference_as_percent_of_the_mean_size": 1.6, "mean_absolute_difference_in_changes_between_members_as_percent_of_their_mean_size": 5.6}, "rev-vdW-DF2 against r²SCAN+rVV10": {"on_each_member's_sign": {"agree": 2, "disagree": 0}, "on_each_pair's_order": {"agree": 1, "disagree": 0}, "mean_difference": 0.17, "mean_absolute_difference_as_percent_of_the_mean_size": 5.5, "mean_absolute_difference_in_changes_between_members_as_percent_of_their_mean_size": 8.5}, "RPBE against r²SCAN+rVV10": {"on_each_member's_sign": {"agree": 2, "disagree": 0}, "on_each_pair's_order": {"agree": 1, "disagree": 0}, "mean_difference": 0.695, "mean_absolute_difference_as_percent_of_the_mean_size": 22.4, "mean_absolute_difference_in_changes_between_members_as_percent_of_their_mean_size": 1.4}}}]}